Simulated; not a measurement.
{"series": "Pb adatoms on Ge(100), with different endings", "what_changes": "the surface's ending", "about": "These values are gathered from the members' own records, and the series may have further members that aren't given here. A pair of members is compared in the methods that have both. The methods disagree on it if two put it in opposite orders, each by more than any stated margin, and it's otherwise too close to tell if one is within that margin. Signs are counted likewise. A percentage is null where the mean size is within the margin. Agreement between methods doesn't show that they're right.", "quantities": [{"quantity": "adsorption energy, in eV", "methods_and_checks": ["Plane-wave PAW in the DFT code. Sites and paths were searched on a learned potential that was corrected to each member's first method, and were converged in every semilocal one, while any hybrid's values are single points. An adsorption energy is from the clean slab and the free atom, and is negative where the atom binds. Against 26 measured adsorption energies of metal atoms, nearly all on metals, r²SCAN+rVV10's median error is 26% (0.53 eV; always guessing the measured median gives 15%), and it binds too strongly in 21. That misses our mark of 10%."], "members": [{"member": "Ge(100)-(2×1), with one H on each dimer atom", "note": "Its own record lists a doubt. The search's lowest site opens no bond of the surface's caps. A separate start, with the atom inside one of the surface's bonds to H, ended with one Ge–H bond open, 0.49 eV higher in r²SCAN+rVV10. That is only a local minimum, and the search itself converged a lower one with such a bond open, 0.30 eV above its lowest site.", "r²SCAN+rVV10": -2.187, "rev-vdW-DF2": -2.287, "PBEsol": -2.321, "HSE06+D3(BJ)": -2.345}, {"member": "bare Ge(100), with buckled dimers (p(2×2))", "note": "Its own record lists a doubt.", "r²SCAN+rVV10": -3.009, "rev-vdW-DF2": -2.977, "PBEsol": -3.125, "HSE06+D3(BJ)": -3.094}], "agreement": {"margin": 0.02, "all methods": {"on_each_member's_sign": {"agree": 2, "disagree": 0}, "on_each_pair's_order": {"agree": 1, "disagree": 0}}, "rev-vdW-DF2 against r²SCAN+rVV10": {"on_each_member's_sign": {"agree": 2, "disagree": 0}, "on_each_pair's_order": {"agree": 1, "disagree": 0}, "mean_difference": -0.034, "mean_absolute_difference_as_percent_of_the_mean_size": 2.5, "mean_absolute_difference_in_changes_between_members_as_percent_of_their_mean_size": 16.1}, "PBEsol against r²SCAN+rVV10": {"on_each_member's_sign": {"agree": 2, "disagree": 0}, "on_each_pair's_order": {"agree": 1, "disagree": 0}, "mean_difference": -0.125, "mean_absolute_difference_as_percent_of_the_mean_size": 4.8, "mean_absolute_difference_in_changes_between_members_as_percent_of_their_mean_size": 2.2}, "HSE06+D3(BJ) against r²SCAN+rVV10": {"on_each_member's_sign": {"agree": 2, "disagree": 0}, "on_each_pair's_order": {"agree": 1, "disagree": 0}, "mean_difference": -0.122, "mean_absolute_difference_as_percent_of_the_mean_size": 4.7, "mean_absolute_difference_in_changes_between_members_as_percent_of_their_mean_size": 8.9}}}]}